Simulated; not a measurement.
{"formula": "Rb3TcH8", "space_group": "I-42m", "property": "Bader charges", "method": {"name": "r²SCAN, with Bader's analysis of the density", "program": "our DFT code", "known_error": "In our tests on over 100 crystals, our DFT code's and VASP's mean charges of an element differed by 0.01 e in the median, and by about 0.3 e at most, in perchlorates, where our DFT code's match a calculation with all the electrons."}, "notes": ["Sites are numbered by element in the order of the structure's list, and are given only where an element's atoms differ by 0.05 e or more.", "A Bader charge is not an oxidation state: in a salt it's usually smaller, and in an alloy it also counts how the atoms share the space.", "Our own script averages the atoms' charges, and gives any maximum of the density on a bond between two like atoms of a non-metal or metalloid to those atoms.", "The remaining notes are on the crystal's structure and ground state.", "The gap in r²SCAN is typically 20 to 30% too narrow, by our tests."], "structure": {"cell": {"a": 6.54, "c": 8.301}, "sites": [["Rb", "2a", 0, 0, 0], ["Rb", "4d", 0, 0.5, 0.25], ["Tc", "2b", 0, 0, 0.5], ["H", "8i", 0.1033, 0.1033, 0.3334], ["H", "8i", 0.1819, 0.1819, 0.5501]], "relaxed_in": "r²SCAN", "starting_structure": "a calculated one from the Alexandria database"}, "values": {"mean_charges_e": {"Rb": 0.81, "Tc": 0.86, "H": -0.41}, "charges_of_unlike_sites_e": {"H1": -0.37, "H2": -0.45}, "mean_basin_volumes_Å3": {"Rb": 28.1, "Tc": 15.1, "H": 9.8}}, "ground_state": {"method": "r²SCAN", "program": "our DFT code", "energy_above_hull_meV_per_atom": 0, "magnetic_order": "none"}, "run_times": {"this_property": ["Our DFT code, r²SCAN single point with Bader charges (12 atoms, 192 k-points): 15 s on 4 vCPUs (Intel Xeon)."]}}